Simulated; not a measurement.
{"formula": "CsAg5Te3", "space_group": "P4_2/mnm", "property": "relaxed structure and ground state", "method": {"name": "PBE0", "program": "dft", "in_general": "The crystal is relaxed with density functional theory in a plane-wave PAW code, using PBE0, a hybrid functional with a quarter of exact exchange, with spin. DFT starts from a learned potential's guess (PET-MAD or PET-OMat) where that lies near the starting structure, and from the starting structure too where the guess goes far. A few collinear magnetic orders are tried wherever a moment survives, and the relaxation keeps the starting symmetry unless such an order lowers it. All this is at 0 K, for perfectly ordered crystals, without zero-point energy, spin–orbit coupling, a Hubbard U or long-range dispersion forces. Here r²SCAN relaxes each crystal first and searches its magnetic orders. PBE0 then relaxes it again on a coarser k-mesh, and its energy is corrected to the usual mesh by the change that r²SCAN shows between the two. In HSE06, where we tested it, that leaves an error of about 2 meV per atom in an insulator, and up to 20 in a metal. Where both functionals give a crystal no moments and a gap of over 0.15 eV, and r²SCAN shows that the coarser mesh displaces its structure, that is corrected in the same way.", "caveats": ["PBE0 is meant for wide gaps. In our tests, those that it put under 5 eV were 0.5 eV too wide on average, though ZnO's and AgCl's were a little too narrow.", "Spin–orbit coupling, which is left out, may narrow this gap. In our tests on 257 tellurides, pooled over methods from PBE and r²SCAN to hybrids and G₀W₀, it took 0.2 eV off the gap in the median, and up to 0.6."]}, "structure": {"cell": {"a": 14.874, "c": 4.639}, "sites": [["Cs", "4f", 0.1123, 0.1123, 0], ["Ag", "4g", 0.1778, 0.8222, 0], ["Ag", "8i", 0.0184, 0.3929, 0], ["Ag", "8i", 0.2135, 0.4208, 0], ["Te", "4f", 0.3982, 0.3982, 0], ["Te", "8i", 0.1696, 0.6165, 0]], "relaxed_in": "PBE0", "starting_structure": "a measured one from the Crystallography Open Database", "before_relaxation": {"space_group": "P4_2/mnm", "cell": {"a": 14.672, "c": 4.601}, "sites": [["Cs", "4f", 0.1133, 0.1133, 0], ["Ag", "4g", 0.1762, 0.8238, 0], ["Ag", "8i", 0.0177, 0.3955, 0], ["Ag", "8i", 0.2142, 0.4184, 0], ["Te", "4f", 0.4003, 0.4003, 0], ["Te", "8i", 0.1721, 0.6154, 0]]}}, "values": {"volume_Å3_per_atom": 28.51, "density_g_per_cm3": 6.83, "formation_energy_eV_per_atom": -0.434, "band_gap_eV": 1.35, "least_direct_gap_eV": 1.35, "magnetic_order": "none"}, "measured": ["Measured at an unlisted temperature: a = 14.672 Å and c = 4.601 Å (Li et al., Journal of Alloys and Compounds, 1995; COD 1509919). The relaxed volume is 3.6% larger. In the measured cell, the relaxed fractional coordinates put every atom within 0.05 Å of its measured place."], "notes_on_the_results": {"notes": ["Relaxed CsAg₅Te₃: space group P4_2/mnm, 36 atoms in the primitive cell, 28.51 Å³ per atom, 6.83 g/cm³", "Neighbours: Cs has 8 Te (4 at 3.94 and 4 at 3.99 Å) [CsTe₈ cube]. Ag1 has 4 Te (2 at 2.82 and 2 at 3.06 Å) and 4 Ag at 3.19 Å [AgTe₄ tetrahedron, angles 95 to 113°]. Ag2 has 3 Te (1 at 2.80 and 2 at 2.89 Å) and 8 Ag at 2.93 to 3.26 Å. Ag3 has 4 Te (1 at 2.77, 1 at 2.98 and 2 at 3.04 Å) and 5 Ag (1 at 2.93, 2 at 3.16 and 2 at 3.19 Å) [AgTe₄ tetrahedron, angles 99 to 115°]. Te1 has 4 Ag (2 at 2.77 and 2 at 2.82 Å) and 4 Cs at 3.94 Å [TeAg₄Cs₄ square antiprism]. Te2 has 7 Ag at 2.80 to 3.06 Å and 2 Cs at 3.99 Å.", "Formation energy: −0.434 eV per atom, from bcc Cs (space group Im-3m), fcc Ag (space group Fm-3m) and trigonal Te (space group P3_121).", "Magnetism: no moments. No lower state with moments came from a search in r²SCAN, or from a start with high spins in PBE0.", "r²SCAN had relaxed the crystal to 27.97 Å³ per atom.", "Band gap (PBE0): 1.35 eV, direct, at Γ. Spin–orbit coupling, which is left out, may narrow this gap. In our tests on 257 tellurides, pooled over methods from PBE and r²SCAN to hybrids and G₀W₀, it took 0.2 eV off the gap in the median, and up to 0.6. On this structure r²SCAN's gap is 0.39 eV, and direct. PBE0 is meant for wide gaps. In our tests, those that it put under 5 eV were 0.5 eV too wide on average, though ZnO's and AgCl's were a little too narrow."]}, "run_times": {"this_calculation": ["The learned potential PET-MAD, first guess at the structure, which DFT may not use (36 atoms): 12 s on 4 vCPUs (AMD EPYC).", "r²SCAN single point, 5 runs (36 atoms): from 10 s (3 k-points) to 56 s (12 k-points, spin-polarised) on 4 vCPUs (AMD EPYC), summing to 2.4 min.", "r²SCAN single point, 4 runs (36 atoms): from 20 s (40 k-points) to 34 s (48 k-points) on 16 vCPUs, summing to 1.8 min.", "r²SCAN relaxation, 2 runs (36 atoms, 5 steps): 51 s (20 k-points) and 71 s (48 k-points) on 16 vCPUs.", "r²SCAN relaxation (36 atoms, 3 k-points, 5 steps): 31 s on 4 vCPUs (AMD EPYC).", "PBE0 single point, 2 runs (36 atoms, 3 k-points): 49 to 54 s each on 16 vCPUs (Intel Xeon).", "PBE0 single point, 2 runs (36 atoms): 31 s (6 k-points) and 73 s (3 k-points, spin-polarised) on 32 vCPUs (AMD EPYC).", "PBE0 single point (36 atoms, 3 k-points): 6.2 min on 16 vCPUs (Intel Xeon).", "PBE0 single point (36 atoms, 3 k-points, spin-polarised): 5.7 min on 32 vCPUs (AMD EPYC).", "PBEsol+U single point (36 atoms, 4 k-points, spin-polarised): 24 s on 4 vCPUs (AMD EPYC).", "PBE0 relaxation (36 atoms, 3 k-points, 6 steps): 2.9 min on 16 vCPUs (Intel Xeon).", "r²SCAN single point with band energies, 2 runs (36 atoms, 32 k-points): 26 s (bands at 3 k-points) and 67 s (bands at 39 k-points) on 16 vCPUs (Intel Xeon).", "Together these used 8.5 vCPU-hours."]}}